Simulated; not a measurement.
{"formula": "CaY2Rh3", "space_group": "P4/mmm", "property": "relaxed structure and formation energy", "method": {"name": "r²SCAN", "program": "dft", "known_error": "On alloys and other crystals with few anions or none in our tests, it missed measured formation enthalpies by 0.05 eV per atom and volumes by 1.5% on average. Its competing phases and elements may have used one too. Put on one zero, their energies agreed within 0.13 meV per atom in nine of ten, but about one magnetic run in fifty ended in another state."}, "notes": ["A learned potential took the relaxation's first steps, and DFT finished it. No distortion of lower symmetry was looked for, except any that an order of spins or orbitals brings, so the crystal may be unstable against one.", "The hull is built from a list of measured and predicted phases of these elements, in the same method. Most of those were relaxed by a learned potential and then loosely by DFT, which in a few left the potential's cell as it was.", "In our tests the cohesive energies of 22 transition metals missed by 0.4 eV per atom on average, and a compound carries its elements' errors in proportion.", "The states at the Fermi level are averaged over about 0.1 eV.", "A label such as Rh1 counts that element's sites, in the structure's order.", "The formation energy is relative to fcc Ca, hcp Y (ferromagnetic in r²SCAN, unlike the real metal; the moments lower that metal by about 40 meV per Y atom) and fcc Rh.", "Our list of phases has no other structure of this formula, so none was compared."], "structure": {"cell": {"a": 3.412, "c": 10.257}, "sites": [["Ca", "1a", 0, 0, 0], ["Y", "2g", 0, 0, 0.3321], ["Rh", "1d", 0.5, 0.5, 0.5], ["Rh", "2h", 0.5, 0.5, 0.1791]], "relaxed_in": "r²SCAN", "before_relaxation": {"source": "a calculated one from the Open Quantum Materials Database", "space_group": "P4/mmm", "cell": {"a": 3.428, "c": 10.309}, "sites": [["Ca", "1a", 0, 0, 0], ["Y", "2g", 0, 0, 0.3319], ["Rh", "1d", 0.5, 0.5, 0.5], ["Rh", "2h", 0.5, 0.5, 0.1786]]}}, "values": {"formation_energy_eV_per_atom": -0.718, "energy_above_hull_meV_per_atom": 5, "cohesive_energy_eV_per_atom": 5.16, "band_gap_eV": 0.0, "states_at_fermi_level_per_eV_per_atom": 0.39, "unenhanced_sommerfeld_coefficient_mJ_per_K2_per_mol_of_atoms": 0.92, "density_g_per_cm3": 7.32, "volume_Å3_per_atom": 19.9, "magnetic_order": "none", "dimensions_of_bonding": 3, "is_polar": false, "nearest_neighbours_Å": {"Y–Rh": 2.88, "Ca–Rh": 3.03}, "neighbours": {"Ca": "8 Rh at 3.03 Å, 2 Y at 3.41 Å and 4 Ca at 3.41 Å", "Y": "8 Rh (4 at 2.88 and 4 at 2.96 Å), 1 Ca at 3.41 Å and 5 Y (4 at 3.41 and 1 at 3.44 Å)", "Rh1": "8 Y at 2.96 Å and 6 Rh (2 at 3.29 and 4 at 3.41 Å)", "Rh2": "4 Y at 2.88 Å, 4 Ca at 3.03 Å and 5 Rh (1 at 3.29 and 4 at 3.41 Å)"}, "lowest_mixture_of_other_formulas": [{"formula": "CaY5Rh6", "space_group": "Immm", "share_of_atoms": 0.742, "formation_energy_eV_per_atom": -0.801, "structure_is_from": "Alexandria"}, {"formula": "CaYRh4", "space_group": "F-43m", "share_of_atoms": 0.145, "formation_energy_eV_per_atom": -0.627, "structure_is_from": "Alexandria"}, {"formula": "Ca5Rh2", "space_group": "C2/c", "share_of_atoms": 0.113, "formation_energy_eV_per_atom": -0.333, "structure_is_from": "Alexandria"}], "energy_above_that_mixture_meV_per_atom": 5}, "notes_on_the_results": {"notes": ["The relaxed crystal is itself among the listed phases, one from OQMD.", "No lower state came from starting with parallel spins."]}, "run_times": {"relaxation_and_ground_state": ["The learned potential PET-MAD, first guess at the structure, which DFT may not use (6 atoms): 9 s on 4 vCPUs (AMD EPYC).", "r²SCAN single point, 5 runs (6 atoms): from 7 s (256 k-points, light settings) to 13 s (726 k-points) on 4 vCPUs (AMD EPYC), summing to 53 s.", "r²SCAN relaxation (6 atoms, 324 k-points, 4 steps): 10 s on 4 vCPUs (AMD EPYC).", "r²SCAN relaxation (6 atoms, 726 k-points, 4 steps): 11 s on 16 vCPUs (AMD EPYC).", "r²SCAN single point with band energies (6 atoms, 384 k-points, bands at 196 k-points): 15 s on 4 vCPUs (AMD EPYC).", "Together these used 8.7 vCPU-minutes."]}}